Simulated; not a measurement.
{"property": "core-level binding energies and their shifts (XPS)", "surface": "bare Al(111)", "species": "AlCl3 (aluminium trichloride), adsorbed whole. Its Al is bonded to 1 Al of the surface; 2 of its Cl are each bonded to 1 Al of the surface.", "structure_from": "r²SCAN+rVV10 in our DFT code relaxed it, after a search with a learned potential. It's the lowest structure found in which the adsorbate stays whole, and its reactions, which may lead lower, weren't searched for. In that functional it lies at -1.22 eV from the clean slab and the free adsorbate.", "series": ["Core levels after adsorption of the methylaluminium chlorides on bare Al(111), changing the number of Cl", "Core levels after adsorption of compounds of Al on bare Al(111), changing the ligands", "Core levels after adsorption of AlCl3 on the close-packed faces of bare metals, changing the metal"], "slab": "The slab was cut from the bulk crystal, with 4 atomic layers. The lowest 2 are held at the bulk's places. Here its cell has 65 Al and 3 Cl in all, on 1.10 nm², which makes 0.91 of the added species per nm².", "definition": "A binding energy is the energy that takes one electron out of that atom's core shell, with the other electrons relaxed and the nuclei held, as in the main line of an X-ray photoelectron spectrum (XPS). It counts from the Fermi level. For a shift from a gas, the clean face's work function is added. A shift is this line less the other, so that a positive one is a higher binding energy. Its initial-state part is the change in the depth of the shell's Kohn–Sham level without a hole, and its final-state part is the rest, which is negative where the hole is better screened. Satellites, multiplets and vibrations are left out.", "method": "Plane-wave PAW DFT in VASP 6.6.1, in r²SCAN, RPBE and PBEsol, all on that one structure, with a cutoff of 450 eV, real-space projectors, Gaussian smearing of 0.15 eV, a Γ-centred 3×3 mesh, and the Coulomb kernel cut off across the vacuum. The PAW files are Al_GW and Cl_GW. Each energy is the difference of two self-consistent total energies, with and without the hole (ΔSCF). The hole is spherical and has no spin, and the rest of the core is frozen. The runs have no spin. The electron goes to the Fermi level. Our own classical correction, for a charge and its mirror image with the calculated dipole, takes out the repulsion of the hole's periodic images. Charges are Bader's, from critic2, and count the hole's own. They're only a rough guide to a shift, since a hole makes its atom's basin swell, and the border between two atoms of one element moves easily. So a species' gain of Bader electrons overstates what the hole draws from the slab, most of all where its atom is bonded to the surface. A bond here is a distance within about 0.4 Å of the sum of two covalent radii.", "scale": "The calculation gives only differences, so each functional is made to match one measured line of each element, which no shift depends on: Al 2p3/2 at 72.7 eV from the Fermi level in aluminium (as given by Preobrajenski et al., 2021); Cl 2p3/2 at 207.39 eV in HCl gas (as given by Beach, 1985).", "known_errors": "Our lab check was on faces of metals, clean and with atoms or small molecules. r²SCAN missed 19 measured shifts of the substrate's own top atoms by 0.07 eV on average, or 20% of their mean size (RPBE by 0.06 eV and PBEsol by 0.06 eV), and by 0.1 at most, and had the right sign in 15 of the 15 of 0.2 eV or more. It missed 34 binding energies by 0.20 eV on average, or 0.05% (RPBE by 0.26 eV and PBEsol by 0.27 eV), and by 0.7 at most. In a change of those from one species or surface to another it missed by 0.29 eV, or 23% of the changes' mean size. That met our own marks. It had no case like this one, with such a species on this sort of substrate, so these values' errors may be larger. On the molecules by which we chose the PAW files, r²SCAN's shifts differed on average from those of all-electron PySCF, whose whole core relaxes, by 0.15 eV for Al (6%; 6 molecules; 0.09 eV in the final-state part alone) and 0.09 eV for Cl (3%; 7 molecules; 0.03 eV in the final-state part alone). In tests on Al, Cu or Ru, a line moved by 0.02 eV on average and 0.07 at most with the holes twice as far apart, at the same coverage (6 holes, in PBEsol); by 0.01 eV on average and 0.02 at most with a finer k-mesh (6 holes, in PBEsol); by 0.04 eV on average and 0.14 at most with a cutoff of 600 eV and exact projectors (6 holes, in r²SCAN). At the top of a tall species the holes' distance moved one by 0.11 eV. No thicker slab of a metal was tested. No shift of a surface species from a free molecule was checked against measurements, and such a one also has the error of the face's vacuum level. The lines are for this coverage, and include the field of the species in the other cells. In three PBEsol tests outside metals, a quarter of the coverage moved a line by 0.14 to 0.37 eV, or 14 to 27% of the species' change to the vacuum level. A line also depends on its structure: bonds 0.02 Å shorter moved one molecule's Hf 4f by 0.22 eV.", "substrate": {"about": "Its own lines are of a hole in a supercell of 64 atoms of the bulk crystal, at the slab's calculated lattice. The scales' crystals have lattices of their own, so even a pure metal's line can differ a little from the one that sets its scale.", "binding_energy_eV": {"Al 2p3/2": {"r²SCAN": 72.65, "RPBE": 72.64, "PBEsol": 72.64}}, "clean_face's_work_function_eV": {"r²SCAN": 4.07, "RPBE": 3.97, "PBEsol": 4.1}, "work_function_with_the_species_in_r²SCAN_eV": 4.86}, "lines": [{"line": "Al 2p3/2", "atom": "Al1", "which_is": "Al in AlCl3, bonded to 3 Cl, and to Al of the surface", "atoms_like_it_with_itself": 1, "bond_lengths_ang": {"Cl": [2.11, 2.24, 2.24], "surface Al": [2.59]}, "height_over_the_clean_face's_outermost_heavy_atom_ang": 2.6, "binding_energy_eV": {"r²SCAN": 74.03, "RPBE": 73.95, "PBEsol": 73.92}, "shifts": [{"from": "the substrate's own line", "eV": {"r²SCAN": 1.37, "RPBE": 1.31, "PBEsol": 1.28}, "initial-state_part_in_r²SCAN_eV": 0.82, "final-state_part_in_r²SCAN_eV": 0.55}, {"from": "free AlCl3's Al bonded to 3 Cl", "eV": {"r²SCAN": -4.55, "RPBE": -4.47, "PBEsol": -4.39}, "initial-state_part_in_r²SCAN_eV": -1.37, "final-state_part_in_r²SCAN_eV": -3.18}], "in_r²SCAN": {"bader_charge_without_and_with_the_hole_e": [1.5, 1.22], "species'_gain_of_bader_electrons_with_the_hole": 0.96, "correction_for_the_hole's_images_already_included_eV": -0.02}}, {"line": "Cl 2p3/2", "atom": "Cl2", "which_is": "Cl in AlCl3, bonded to Al, and to Al of the surface", "atoms_like_it_with_itself": 2, "bond_lengths_ang": {"Al": [2.24], "surface Al": [2.53]}, "height_over_the_clean_face's_outermost_heavy_atom_ang": 2.7, "binding_energy_eV": {"r²SCAN": 199.23, "RPBE": 199.2, "PBEsol": 199.24}, "shifts": [{"from": "free AlCl3's Cl bonded to Al", "eV": {"r²SCAN": -3.14, "RPBE": -3.18, "PBEsol": -3.11}, "initial-state_part_in_r²SCAN_eV": -0.34, "final-state_part_in_r²SCAN_eV": -2.8}], "in_r²SCAN": {"bader_charge_without_and_with_the_hole_e": [-0.87, -0.15], "species'_gain_of_bader_electrons_with_the_hole": 0.58, "correction_for_the_hole's_images_already_included_eV": -0.03}}, {"line": "Cl 2p3/2", "atom": "Cl3", "which_is": "Cl in AlCl3, bonded to Al", "atoms_like_it_with_itself": 1, "bond_lengths_ang": {"Al": [2.11]}, "height_over_the_clean_face's_outermost_heavy_atom_ang": 4.2, "doubt": "The hole draws much of an electron from the slab, although it lies over 4 Å above the surface. That state may be weak in a spectrum, whose main line would then lie higher.", "binding_energy_eV": {"r²SCAN": 198.99, "RPBE": 198.98, "PBEsol": 198.99}, "shifts": [{"from": "free AlCl3's Cl bonded to Al", "eV": {"r²SCAN": -3.37, "RPBE": -3.39, "PBEsol": -3.35}, "initial-state_part_in_r²SCAN_eV": -1.33, "final-state_part_in_r²SCAN_eV": -2.04}], "in_r²SCAN": {"bader_charge_without_and_with_the_hole_e": [-0.81, -0.05], "species'_gain_of_bader_electrons_with_the_hole": 0.67, "correction_for_the_hole's_images_already_included_eV": -0.16}}, {"line": "Al 2p3/2", "atom": "Al4", "which_is": "surface Al bonded to 9 Al, and to Cl of the species", "atoms_like_it_with_itself": 2, "bond_lengths_ang": {"Al": "2.81 to 2.98", "species Cl": [2.53]}, "height_over_the_clean_face's_outermost_heavy_atom_ang": 0.2, "binding_energy_eV": {"r²SCAN": 73.04, "RPBE": 73.06, "PBEsol": 73.06}, "shifts": [{"from": "the substrate's own line", "eV": {"r²SCAN": 0.39, "RPBE": 0.42, "PBEsol": 0.42}, "initial-state_part_in_r²SCAN_eV": 0.45, "final-state_part_in_r²SCAN_eV": -0.06}], "in_r²SCAN": {"bader_charge_without_and_with_the_hole_e": [0.41, -0.84], "correction_for_the_hole's_images_already_included_eV": 0.0}}, {"line": "Al 2p3/2", "atom": "Al5", "which_is": "surface Al bonded to 9 Al, and to Al of the species", "atoms_like_it_with_itself": 1, "bond_lengths_ang": {"Al": "2.81 to 2.88", "species Al": [2.59]}, "height_over_the_clean_face's_outermost_heavy_atom_ang": 0.1, "binding_energy_eV": {"r²SCAN": 72.41, "RPBE": 72.47, "PBEsol": 72.49}, "shifts": [{"from": "the substrate's own line", "eV": {"r²SCAN": -0.24, "RPBE": -0.17, "PBEsol": -0.15}, "initial-state_part_in_r²SCAN_eV": -0.25, "final-state_part_in_r²SCAN_eV": 0.01}], "in_r²SCAN": {"bader_charge_without_and_with_the_hole_e": [0.25, -1.66], "correction_for_the_hole's_images_already_included_eV": 0.0}}], "agreement_of_the_functionals": {"shifts_whose_sign_they_agree_on": 6, "shifts_whose_sign_they_disagree_on": 0, "their_mean_span": "0.08 eV, or 4% of the shifts' mean size"}, "clean_face's_top_atoms'_binding_energies_in_r²SCAN_eV": ["Al bonded to 9 Al, 0.0 Å deep: 72.58", "Al bonded to 12 Al, 2.3 Å deep: 72.63"], "structure": {"about": "In Å, with z along the outward normal. The atoms with lines are numbered, and the rest of the species and the slab's nearest atoms follow.", "cell_ang": [[11.281, 0.0, 0.0], [-5.641, 9.77, 0.0], [0.0, 0.0, 22.0]], "atoms": ["Al1 0.00 0.00 0.00", "Cl2 0.41 -2.19 0.17", "Cl3 -1.16 0.67 1.62", "Al4 2.09 0.46 -2.35", "Al5 -0.78 0.45 -2.43", "Cl 2.11 0.74 0.17", "Al 0.65 -2.05 -2.35", "Al -2.18 2.89 -2.52", "Al 4.90 0.43 -2.55", "Al -3.59 0.44 -2.52", "Al 3.47 -2.00 -2.55", "Al 3.48 2.90 -2.59", "Al 0.64 2.90 -2.56", "Al -2.19 -2.01 -2.56", "Al -0.73 -1.18 -4.79", "Al 0.66 1.22 -4.79", "Al -2.16 1.24 -4.83", "Al 3.46 1.23 -4.86", "Al 2.05 -1.19 -4.83"]}, "run_times": ["the ground state of a slab in VASP, in PBEsol and then RPBE and then r²SCAN (68 atoms): 453 s on 16 vCPUs (Intel Xeon).", "a core hole of a slab in VASP, in PBEsol and then RPBE and then r²SCAN, 5 runs (68 atoms): 331 to 637 s each on 16 vCPUs (AMD EPYC, Intel Xeon)."]}